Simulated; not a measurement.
{"formula": "CuO", "space_group": "P4_2/mmc", "property": "a calculation that gave no result", "of": {"calculation": "a search for hops in a learned potential", "settings": {"ion": "O", "by": "interstitial"}}, "method": {"name": "a search for hops in a learned potential, for the crystal as relaxed in r²SCAN", "program": "UPET 0.3.1, and the DFT code"}, "notes": ["The remaining notes are on the crystal's structure and ground state.", "A real form can lie above another if it is made at high pressure or temperature. DFT can also misrank two forms, as r²SCAN puts rutile above anatase, and hcp Co above bcc.", "r²SCAN binds monovalent Cu in oxides too weakly against divalent Cu and the metal, by about 0.1 eV for each Cu atom in our test against measurement. So it makes Cu₂O unstable against CuO and Cu, though the real one is stable.", "r²SCAN can choose the wrong magnetic order, or give one to a crystal that really has none."], "caution": "The crystal's structure or ground state is in some doubt; see the notes after the results.", "structure": {"cell": {"a": 2.894, "c": 5.141}, "sites": [["Cu", "2c", 0, 0.5, 0], ["O", "2e", 0, 0, 0.25]], "relaxed_in": "r²SCAN", "starting_structure": "a measured one from the Crystallography Open Database"}, "ground_state": {"method": "r²SCAN", "program": "dft", "energy_above_hull_meV_per_atom": 9, "magnetic_order": "antiferromagnetic"}, "notes_on_the_results": {"notes": ["No barrier is given for interstitial O, since the search in the learned potential failed to reach the saddle of a hop that may decide the barrier. So DFT had no sound path to calculate. The search ran in the learned potential PET-OMat, in a supercell of 72 atoms that repeats every 10.1 Å, with the crystal's lattice held. The interstitial and its saddles were then relaxed again in a cell of 288 atoms (16.0 Å), whose energies are given. The potential has no notion of charge. The interstitial can rest in several forms. Form A is at (0.83, 0.17, 0.25), with 2 Cu at 1.86 Å and 1 O at 1.43 Å. Form B, which is as low, is at (0.18, 0.82, 0.25), with 2 Cu at 1.86 Å and 1 O at 1.43 Å. Form C, which is as low, is at (0.18, 0.17, 0.25), with 2 Cu at 1.86 Å and 1 O at 1.43 Å. Form D, which is 0.09 eV higher, is at (0.50, 0.50, 0.25), with 4 Cu at 1.94 Å and 4 O at 2.39 Å. Energies are counted from the interstitial's lowest form. The interstitial's lowest hops are one from form D to form D, in which 2 atoms move together, by 2.05 and 2.04 Å, with its saddle at 0.17 eV; one from form D to form D, in which 2 atoms move together, by 2.05 and 2.05 Å, at 0.18 eV; one from form A to form C, of 0.71 Å along [110], at 0.24 eV; one from form B to form C, of 0.72 Å along [1 −1 0], at 0.24 eV; one from form C to form D, in which 2 atoms move together, by 2.43 and 2.04 Å, at 0.32 eV. Of 40 candidate hops, 10 were followed to a saddle, and 4 of those proved to be several hops in a row. As the potential relaxes them, without DFT, the hops that it followed to a saddle cross the crystal along [110] at 0.17 eV, which is at best an upper limit. That figure doesn't count as a value. Halfway along, and roughly relaxed by the potential in the smaller cell, 2 hops whose saddles weren't reached lie at 0.00 eV and 0.17 eV. The search broke down there, so that is no result. One of their bands had its highest image at 3.74 eV when given up, which is no result either. Every barrier, place, length and energy here, but the perfect crystal's, comes from structures that the learned potential relaxed and DFT didn't. Fixed settings of the search for hops, unless a run says otherwise: BFGS relaxes the defect's forms to 0.015 eV/Å or for 150 steps, whichever comes first. A band starts with 5 to 9 images between its ends, and has springs of 1 eV/Å² and the improved tangent. FIRE moves it to 0.3 eV/Å or for 25 steps, and then, with its top image climbing and looser limits for the others, to 0.04 eV/Å or for 80 steps. A band that passes a resting place is split there. A top image that hasn't settled is then moved on its own, by BFGS. A hop is given up if its ends relax to other places, if over 0.12 eV/Å is left on its top image, or if an atom jumps over 2.2 Å between images. In a larger cell BFGS relaxes each form and saddle to 0.01 eV/Å or for 110 steps, with a saddle kept from moving along its band. Any band still running 120 minutes into the search is stopped, and so is any relaxation at 180 minutes. Within one search, any second potential only recalculates the energies, with no atom moved, and its figures aren't given here.", "The remaining notes are on the crystal's structure and ground state.", "Its volume ends 6% larger than in the measured structure from which it began, which is beyond the usual error.", "The crystal's relaxation began in space group C2/c with 4 atoms in the primitive cell, and ended within 0.03 Å of the higher symmetry of space group P4_2/mmc.", "The crystal lies 9 meV per atom above another structure of this formula, one from the Materials Project in space group C2/c. That structure was calculated in its measured magnetic order, which our search of orders doesn't reach.", "Without a U, the gap in r²SCAN of a compound with moments on an open d shell can be several times too narrow."]}, "run_times": {"this_calculation": ["The learned potential PET-OMat, relaxations and nudged elastic bands for an interstitial's hops (73 atoms, at least 10 paths, minima and saddles relaxed again with 289 atoms): 50 min on 16 vCPUs (Intel Xeon)."]}}